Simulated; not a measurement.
{"formula": "GaN", "space_group": "F-43m", "property": "barrier to an ion's migration", "of": {"ion": "Ga", "charge": 3, "mechanism": "vacancy", "path": "the easiest"}, "method": {"name": "r²SCAN in a supercell, on paths from nudged elastic bands in the learned potential PET-MAD", "program": "The DFT code, with UPET 0.3.1 and ASE 3.30 for the paths"}, "notes": ["The barrier is the least energy, above the lowest form of one isolated vacancy, at which the hops that were found join into an endless path. The energy to make the vacancy, its binding to other defects, and zero-point motion are left out.", "The potential's own figures and the size corrections come from structures that the learned potential PET-MAD relaxed and DFT didn't. The potential was trained on r²SCAN, and has no notion of charge.", "Each energy has its own size correction, for the strain between the defect and its periodic copies, which the potential finds in a cell of 324 atoms. By a sum over point charges, the charge's interaction with its copies makes the barrier too high by about 2.2 eV divided by the static permittivity, which wasn't calculated.", "Fixed settings of the search for hops, unless a run says otherwise: BFGS relaxes the defect's forms to 0.015 eV/Å or for 150 steps, whichever comes first. Each hop is first relaxed halfway along, in up to 5 of the roomiest ways past the atoms in between. Only hops that may bear on a barrier, and a few more, get a band, by one of those ways. Another way gets one only if its middle lies below that band's top, so a lower way can be missed. A band starts with 5 to 9 images between its ends, and has springs of 1 eV/Å² and the improved tangent. FIRE moves it to 0.3 eV/Å or for 25 steps, and then, with its top image climbing and looser limits for the others, to 0.04 eV/Å or for 80 steps. A band that passes a resting place is split there. A top image that hasn't settled is then moved on its own, by BFGS. A hop is given up if its ends relax to other places, if over 0.12 eV/Å is left on its top image, or if an atom jumps over 2.2 Å between images. In a larger cell BFGS relaxes each form and saddle to 0.01 eV/Å or for 110 steps, with a saddle kept from moving along its band. Any band still running 120 minutes into the search is stopped, and so is any relaxation at 180 minutes.", "Fixed settings of DFT's correction of a hop: it takes up to 10 quasi-Newton steps, which start from the potential's force constants and move no atom over 0.2 Å. They end once the next is predicted to change the energy by under 0.02 eV, or 0.06 after the last that is allowed, and that change is added. A saddle whose first forces reach 0.15 eV/Å (rms) is also tested by a step off it, if any step is left.", "The remaining notes are on the crystal's structure and ground state.", "The gap in r²SCAN is typically 20 to 30% too narrow, by our tests."], "caution": "Some of these results are doubtful; see the notes after them.", "structure": {"cell": {"a": 4.498}, "sites": [["Ga", "4a", 0, 0, 0], ["N", "4c", 0.25, 0.25, 0.25]], "relaxed_in": "r²SCAN", "starting_structure": "a calculated one from the Open Quantum Materials Database"}, "values": {"barrier_eV": 2.06, "path_crosses_the_crystal": "in all three directions", "hops_calculated_in_DFT": [{"between": "two Ga sites", "length_Å": 3.18, "direction": "along ⟨110⟩", "saddle_above_the_lowest_form_eV": 2.06}], "neighbours_of_the_moving_ion": {"at_the_limiting_saddle": "1 N at 1.80 Å, 4 more N at 2.26 Å and 2 Ga at 2.66 Å", "nearest_other_atom_there": "N at 3.13 Å", "nearest_N_there_had_they_not_moved": "1.49 Å", "nearest_N_when_it_is_on_its_lattice_site": "4 at 1.95 Å"}, "size_correction_in_the_barrier_eV": -0.11, "by_the_learned_potential_alone": {"barrier_eV": 2.26, "energies_along_the_limiting_hop_without_size_correction_eV": [0.0, 0.81, 1.93, 2.37, 2.01, 0.86, 0.0], "limiting_hop_bows_by_Å": 0.4}}, "ground_state": {"method": "r²SCAN", "program": "dft", "energy_above_hull_meV_per_atom": 7, "magnetic_order": "none"}, "notes_on_the_results": {"notes": ["The supercell has 54 atoms and repeats every 9.5 Å, with the crystal's lattice held. The vacancy is made by removing Ga³⁺, against a uniform background charge, so no polaron goes with it. A real vacancy may take a lower charge than that.", "On the potential's vacancy and saddle, r²SCAN found forces of 0.71 eV/Å (rms). Relaxing them in r²SCAN moved atoms by up to 0.14 Å. That took 2 steps for the vacancy and 5 steps for the saddle.", "In the supercell the potential has 2.37 eV for the saddle that limits its own easiest path, and on the same structures, with no atom moved, a second potential, PET-OMat, has 2.22 eV.", "The search follows a limited number of forms and hops, and can miss a lower path. Of 2 candidate hops, 1 was followed to a saddle.", "The remaining notes are on the crystal's structure and ground state.", "The crystal lies 7 meV per atom above another structure of this formula, one from the Materials Project in space group P6_3mc."]}, "run_times": {"this_property": ["The learned potential PET-MAD, relaxations and nudged elastic bands for a vacancy's hops, then single points of the smaller cell in PET-OMat (53 atoms, at least 1 path, minima and saddles relaxed again with 323 atoms): 73 s on 16 vCPUs (AMD EPYC).", "The learned potential PET-MAD, finite-difference Hessian to precondition DFT's steps, 2 runs (53 atoms): 39 to 45 s each on 4 vCPUs (AMD EPYC).", "r²SCAN single point, 10 runs (53 atoms, 1 k-point, charged cell): 11 to 13 s each on 4 vCPUs (AMD EPYC), summing to 2.0 min.", "Together these used 33 vCPU-minutes."]}}